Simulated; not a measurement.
{"formula": "Cs2AgBiBr6", "space_group": "Fm-3m", "property": "band gap under pressure", "method": {"name": "r²SCAN+rVV10, from cells of slightly less and more volume with the shape and atoms relaxed, at 0 K", "program": "dft", "known_error": "In our tests of r²SCAN on nine mostly stiff crystals without moments, the gap's dE/d ln V was on average 1.0 eV from the measured one and its dE/dP 7 meV per GPa, though a soft crystal's error per GPa can be many times that."}, "notes": ["The slopes leave out spin–orbit coupling, which can change them.", "The remaining notes are on the crystal's structure and ground state.", "r²SCAN+rVV10 puts Cu's and Ag's filled d levels too high, so such a compound's gap is typically 1 to 2 eV too narrow, and can close.", "With spin–orbit coupling a gap in r²SCAN+rVV10 is usually too narrow, so it needn't be nearer the real one than the gap without."], "caution": "Some of these results are doubtful; see the notes after them.", "structure": {"cell": {"a": 11.236}, "sites": [["Cs", "8c", 0.25, 0.25, 0.25], ["Ag", "4a", 0, 0, 0], ["Bi", "4b", 0.5, 0.5, 0.5], ["Br", "24e", 0.2472, 0, 0]], "relaxed_in": "r²SCAN+rVV10", "starting_structure": "a calculated one from the Materials Project"}, "values": {"gap_slope_with_pressure_meV_per_GPa": -68.4, "gap_slope_with_log_volume_eV": 1.9, "least_direct_gap_slope_with_log_volume_eV": -0.04, "hydrostatic_bulk_modulus_GPa": 27.8}, "measured": ["Measured: bulk modulus 27.3 GPa."], "ground_state": {"method": "r²SCAN+rVV10", "program": "dft", "energy_above_hull_meV_per_atom": 0, "band_gap_eV": 1.6, "band_gap_with_spin_orbit_eV": 1.32, "magnetic_order": "none"}, "notes_on_the_results": {"notes": ["With 2% less and more volume (steps of 0.02 in ln V), and the shape and atoms relaxed, the pressure changes by +0.59 and −0.53 GPa, which is a bulk modulus of 27.8 GPa.", "The r²SCAN+rVV10 gap changes by −38 meV when squeezed and by +38 meV when stretched, so dE/d ln V is 1.90 eV and dE/dP is −68.4 meV per GPa.", "The least direct gap changes by +1 meV when squeezed and by −1 meV when stretched, so its dE/d ln V is −0.04 eV and its dE/dP is 1.5 meV per GPa.", "A slope of under 1 eV in the volume is within the method's error, so even its sign is unsure."]}, "run_times": {"this_property": ["r²SCAN+rVV10 relaxation in a fixed cell, 3 runs (10 atoms, 5×5×5 k-mesh): from 8 s (2 steps) to 9 s (3 steps) on 16 vCPUs (AMD EPYC), summing to 25 s.", "r²SCAN+rVV10 single point with band energies, 3 runs (10 atoms, 3×3×3 k-mesh, bands at 11 k-points): 8 to 12 s each on 4 vCPUs (AMD EPYC), summing to 29 s.", "Together these used 8.6 vCPU-minutes."]}}